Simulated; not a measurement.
{"formula": "SrMg2Zn2Sn2", "space_group": "R-3m", "property": "electric field gradients and quadrupole couplings", "method": {"name": "r²SCAN", "program": "dft", "known_error": "In our tests on 74 crystals, 83 quadrupole couplings of various elements lay typically 10% from the measured ones, and within 25% four times in five, though small ones can be far off."}, "notes": ["The gradients are for atoms at rest. Vzz is the tensor's principal value of largest size. A coupling is the size of eQVzz/h, for the isotope's tabulated quadrupole moment Q (Stone, IAEA, INDC(NDS)-0833, 2021).", "Spin–orbit coupling is left out, which can move the gradients at and beside Sn. In our tests it moved some heavy elements' by next to nothing, and Bi's in Bi₂Se₃ by over half."], "caution": "Some of these results are doubtful; see the notes after them.", "values": {"sites": {"Sr": {"Vzz_1e21_V_per_m2": -0.26, "asymmetry": 0.0, "isotope": "87Sr", "quadrupole_coupling_size_MHz": 1.9, "highest_NQR_line_MHz": 0.317}, "Mg": {"Vzz_1e21_V_per_m2": 0.14, "asymmetry": 0.0, "isotope": "25Mg", "quadrupole_coupling_size_MHz": 0.678, "highest_NQR_line_MHz": 0.203}, "Zn": {"Vzz_1e21_V_per_m2": -1.37, "asymmetry": 0.0, "Vzz_axis": "along c (towards a neighbouring Zn)", "isotope": "67Zn", "quadrupole_coupling_size_MHz": 4.04, "highest_NQR_line_MHz": 1.21}, "Sn": {"Vzz_1e21_V_per_m2": -5.28, "asymmetry": 0.0}}}, "structure": {"cell": {"a": 4.668, "c": 26.379}, "sites": [["Sr", "3a", 0, 0, 0], ["Mg", "6c", 0, 0, 0.1392], ["Zn", "6c", 0, 0, 0.4506], ["Sn", "6c", 0, 0, 0.2528]], "relaxed_in": "r²SCAN", "starting_structure": "a calculated one from the Alexandria database"}, "ground_state": {"method": "r²SCAN", "program": "dft", "energy_above_hull_meV_per_atom": 82, "magnetic_order": "none"}, "notes_on_the_results": {"notes": ["At Sr, Mg and Sn, a coarser mesh of k-points may change the gradient by up to a quarter, or by 0.04 × 10²¹ V/m² where it is small."]}, "run_times": {"this_property": ["r²SCAN single point with electric field gradients (7 atoms, 2,916 k-points): 13 s on 16 vCPUs (AMD EPYC).", "r²SCAN single point with electric field gradients (7 atoms, 1,323 k-points): 21 s on 4 vCPUs (AMD EPYC).", "Together these used 4.9 vCPU-minutes."]}}